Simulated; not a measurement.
{"formula": "Co6GaAl5", "space_group": "Cmmm", "property": "Raman spectrum", "method": {"name": "harmonic modes at Γ, from force constants by displacements in r²SCAN", "program": "The DFT code, with our own scripts for the modes and their symmetries", "known_error": "In our tests on 8 metals, half of 23 measured Raman lines were met within 2.1%, but three were 13 to 15% off."}, "notes": ["The lines' areas aren't calculated.", "The magnetic order has less symmetry than the atoms, and the modes are averaged over its domains, so any splitting that it causes is left out.", "Scattering by magnons is left out.", "The k-points can move a metal's low modes far: in our tests a denser mesh raised one by half in one metal, and made a large imaginary one real in another.", "The remaining notes are on the crystal's structure and ground state.", "r²SCAN can give a metal moments that are too large, or that the real one lacks, and can choose the wrong order."], "caution": "Some of these results are doubtful; see the notes after them.", "values": {"lines_allowed_by_symmetry": 15, "strongest_line_cm-1": null, "strongest_line_percent_of_area": null, "strongest_line_efficiency_1e-9_per_cm_per_sr": null, "total_efficiency_1e-9_per_cm_per_sr": null, "lines": [{"frequency_cm-1": 169, "symmetry": "B1g", "kinetic_energy_and_motion": "Co 76%, Al 24%"}, {"frequency_cm-1": 210, "symmetry": "B3g", "kinetic_energy_and_motion": "Co 97%"}, {"frequency_cm-1": 212, "symmetry": "B2g", "kinetic_energy_and_motion": "Co 100%"}, {"frequency_cm-1": 217, "symmetry": "B3g", "kinetic_energy_and_motion": "Co 94%"}, {"frequency_cm-1": 228, "symmetry": "Ag", "kinetic_energy_and_motion": "Co 84%, Al 16%"}, {"frequency_cm-1": 233, "symmetry": "B3g", "kinetic_energy_and_motion": "Co 92%"}, {"frequency_cm-1": 234, "symmetry": "Ag", "kinetic_energy_and_motion": "Co 93%"}, {"frequency_cm-1": 238, "symmetry": "B2g", "kinetic_energy_and_motion": "Co 100%"}, {"frequency_cm-1": 261, "symmetry": "Ag", "kinetic_energy_and_motion": "Co 100%"}, {"frequency_cm-1": 299, "symmetry": "B3g", "kinetic_energy_and_motion": "Al 91%"}, {"frequency_cm-1": 353, "symmetry": "B1g", "kinetic_energy_and_motion": "Al 100%"}, {"frequency_cm-1": 363, "symmetry": "Ag", "kinetic_energy_and_motion": "Al 84%, Co 16%"}, {"frequency_cm-1": 368, "symmetry": "Ag", "kinetic_energy_and_motion": "Al 92%"}, {"frequency_cm-1": 382, "symmetry": "B1g", "kinetic_energy_and_motion": "Al 76%, Co 24%"}, {"frequency_cm-1": 387, "symmetry": "B3g", "kinetic_energy_and_motion": "Al 92%"}], "optical_modes_by_where_symmetry_allows_them": {"Raman": "5Ag + 3B1g + 2B2g + 5B3g", "infrared": "6B1u + 6B2u + 5B3u", "neither Raman nor infrared": "Au"}}, "structure": {"cell": {"a": 4.032, "b": 12.099, "c": 5.622}, "sites": [["Co", "4k", 0, 0, 0.2498], ["Co", "8n", 0, 0.3334, 0.2501], ["Ga", "2b", 0.5, 0, 0], ["Al", "2c", 0.5, 0, 0.5], ["Al", "4i", 0, 0.1678, 0], ["Al", "4j", 0, 0.1669, 0.5]], "relaxed_in": "r²SCAN", "starting_structure": "a calculated one from the Alexandria database"}, "ground_state": {"method": "r²SCAN", "program": "dft", "energy_above_hull_meV_per_atom": 0, "magnetic_order": "antiferromagnetic"}, "notes_on_the_results": {"notes": ["In r²SCAN the crystal has no gap, so any laser would be in resonance.", "A separate calculation of its harmonic spectrum, by frozen waves, found no imaginary mode at its own wavevectors.", "The remaining notes are on the crystal's structure and ground state.", "In its magnetic order, a distortion strains the crystal by up to 1.5%, which is averaged out in the structure that is given."]}, "run_times": {"this_property": ["r²SCAN finite-difference Γ-point phonons with their ground state (24 atoms, 336 k-points, spin-polarised): 4.8 h on 16 vCPUs (Intel Xeon)."]}}